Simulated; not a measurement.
{"formula": "Sb2TeSe2", "space_group": "R3m", "property": "band gap's change with temperature", "method": {"name": "the non-adiabatic theory of Allen, Heine and Cardona, with r²SCAN's electrons and harmonic phonons from displaced atoms in a supercell", "program": "VASP 6.6.1, with our DFT code for the Born charges, the electronic permittivity and the expansion's effect on the gap; UPET 0.3.1 for the learned potentials; phonopy 4.13.0 to test the phonons; and our own scripts for the force constants, the longest polar waves, Fröhlich's estimate and the expansion", "known_error": "In our tests on tetrahedral group IV, III–V and II–VI semiconductors, 12 slopes near 300 K were typically 12% off measurement, mostly too gentle, and 15 zero-point shifts 40% off (most against the values in Miglio et al., arXiv:2011.12765), mostly too large in size, but other crystals may err far more: in LiH the method missed nearly all of the gap's measured fall from 0 to 300 K."}, "notes": ["The thermal expansion is by the quasi-harmonic approximation to first order, in the learned potential PET-OMAD, on a structure that the potential relaxed and DFT didn't. Its strains are put on the cell that is given, and DFT gives their effect on the gap.", "That expansion may be far off, as the learned potential that gives it has no dispersion, which layers, chains and molecules need.", "The phonons were calculated in one supercell, of 135 atoms and with one wave vector for its electrons, and interpolated to a mesh of 28×28×28, with a correction for longer polar waves.", "The interpolation has the atoms' dipoles but not their quadrupoles, which overstates the piezoelectric coupling to sound, and can steepen the gap's fall by a few hundredths of a meV/K.", "With Sb and Te, spin–orbit coupling can change an edge and its shift.", "Each shift, and each change of the cell, is from the static crystal, whose atoms are at rest. A band edge's shift is positive upward in energy. The edges' wave vectors are the ground state's, and a real or warm crystal may order its valleys otherwise. Excitons, spin–orbit coupling and the phonons' anharmonicity are left out.", "The vibrations are calculated without rVV10, in the cell that was relaxed with it.", "In our tests on layered HfS₂ and MoSe₂, the gap's fall from 0 to 300 K at a fixed lattice was a fifth and a half of the measured one (PMC9502516 and PMC8978178), and the expansion made both misses larger.", "Fröhlich's binding, αħω, is what the field of the polar phonons alone would give a carrier at its band edge, and is only for comparison. Its mass is the square of the mean of √m over directions and over the edge's bands, a polar phonon's energy from the edge.", "A band edge's k is in the reciprocal vectors of the cell that is given.", "The remaining notes are on the crystal's structure and ground state.", "The ground state's two gaps alone don't show whether spin–orbit coupling has inverted the bands.", "Without spin–orbit coupling, a narrow gap in r²SCAN+rVV10 of a compound of Sb, Te, Hg or Tl can be too wide as well as too narrow.", "With spin–orbit coupling a gap in r²SCAN+rVV10 is usually too narrow, unless the bands are inverted, so it needn't be nearer the real one than the gap without."], "caution": "Some of these results are doubtful; see the notes after them.", "structure": {"cell": {"a": 4.116, "c": 29.681}, "sites": [["Sb", "3a", 0, 0, 0], ["Sb", "3a", 0, 0, 0.2097], ["Te", "3a", 0, 0, 0.3928], ["Se", "3a", 0, 0, 0.6041], ["Se", "3a", 0, 0, 0.8258]], "relaxed_in": "r²SCAN+rVV10", "starting_structure": "a calculated one from the Materials Project"}, "values": {"slope_at_300_K_meV_per_K": null, "zero_point_shift_meV": null, "shift_at_300_K_meV": null}, "ground_state": {"method": "r²SCAN+rVV10", "program": "our DFT code", "energy_above_hull_meV_per_atom": 9, "band_gap_eV": 0.55, "band_gap_with_spin_orbit_eV": 0.22, "magnetic_order": "none"}, "notes_on_the_results": {"notes": ["No value is given.", "In r²SCAN a phonon branch is imaginary or nearly so between the wave vectors that were calculated.", "Either the crystal is close to a distortion or the interpolation fails, and harmonic averages can't be trusted.", "The run's numbers follow all the same, and may be far off.", "At a fixed lattice, zero-point motion moves the valence edge (at a point near k = (0.02, 0.01, 0)) by +10 meV and the conduction edge (at a point near k = (0.02, 0.01, 0)) by −22, and so the gap by −32.", "At 300 K these are +7, −89 and −95 meV.", "For comparison, the long-range field of polar phonons alone would bind a hole by 10 meV (α = 0.55, with ⟨√m⟩² = 0.46 electron masses), and an electron by 10 meV (α = 0.57, with ⟨√m⟩² = 0.5 electron masses).", "That is Fröhlich's αħω, with ε∞ = 25.9, ε₀ = 122.5 and a mean polar phonon of 18 meV.", "The phonons' mean energy is 12 meV.", "The atoms' root mean square displacements along one axis at 0 and 300 K are, in pm: Se 4.9 and 13.4; Sb 4.5 and 14.9; Te 4.2 and 13.0.", "The expansion changes the volume by +0.44% at 0 K and +2.40% at 300 K, by which temperature it has changed a by −0.12% and c by +2.65%.", "That would move the gap by +19 meV at 0 K and +128 meV at 300 K, with a slope of +0.410 meV/K.", "At a fixed lattice, the gap changes by −0.262 meV/K near 300 K.", "With that expansion, which is itself unsure, the gap's shifts at 0 and 300 K would be −13 and +33 meV, with a slope of +0.148 meV/K.", "None of these shifts is settled.", "Halving that mesh moves the shifts at 0 and 300 K by 1 and 3 meV, and the slope by 0.02 meV/K.", "The valence edge's shift was taken 0.04 Å⁻¹ from it, at the nearest point that the sums' meshes hold, which makes it less sure.", "The conduction edge's shift was taken 0.04 Å⁻¹ from it, at the nearest point that the sums' meshes hold, which makes it less sure.", "Some phonons come out imaginary or next to zero from the interpolation, and the imaginary ones are left out.", "In VASP's runs for the vibrations, the gap between the wave vectors of the ground state's edges is 0.55 eV before any shift.", "The modes that slide and bend the layers are therefore rough, and so is the slope, which they feed.", "The remaining notes are on the crystal's structure and ground state.", "Learned potentials relaxed some other structures of this formula and put them higher, and DFT didn't calculate them, so one may still be lower."]}, "run_times": {"this_property": ["Our DFT code, r²SCAN single point (5 atoms, 338 k-points): 10 s on 4 vCPUs (AMD EPYC).", "Our DFT code, r²SCAN DFPT permittivity and Born charges with their ground state (5 atoms, 338 k-points, 2,704-point k-mesh for the field's response in a reduced basis): 11 min on 16 vCPUs (AMD EPYC).", "The learned potential PET-OMAD, relaxation, and quasi-harmonic phonons in supercells (5-atom unit cell): 50 s on 4 vCPUs (AMD EPYC).", "Our DFT code, r²SCAN+rVV10 single point, 4 runs (5 atoms, 338 k-points): 11 s each on 4 vCPUs (AMD EPYC), summing to 44 s.", "Our DFT code, r²SCAN+rVV10 single point with band energies, 8 runs (5 atoms): from 10 s (200 k-points, bands at 12 k-points) to 22 s (200 k-points, bands at 19 k-points) on 4 vCPUs, summing to 1.8 min."]}}